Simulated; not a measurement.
{"formula": "BaSi(PO4)2", "space_group": "C2/m", "property": "Seebeck coefficient against doping and temperature", "of": {"carriers": "electrons"}, "method": {"name": "Boltzmann equation at a constant relaxation time, on HSE06's bands with spin–orbit coupling, as our own script fitted them to its levels and r²SCAN's", "program": "The DFT code and BoltzTraP2 26.3.1"}, "notes": ["BoltzTraP2 interpolated the bands from 271 k-points that symmetry leaves distinct, and misses further points near the edges by about 1 meV.", "Each mass is that of one parabolic band with as many electrons and the same conductivity or Seebeck coefficient.", "The values without an axis are for grains of all orientations side by side. In so low a symmetry the axes are the conductivity's principal ones, which are found anew at each doping and temperature.", "While one sign of carrier conducts, the coefficient depends on how the relaxation time changes with energy, and not on its length. The second set of values has scattering in proportion to the density of states, which in doped crystals missed measurements by more, nearly always falling short, and sometimes had the wrong sign.", "The highest power factor is sought among the dopings of 10¹⁷ to 10²¹ per cm³ that give the coefficient the carriers' own sign, and leave the Fermi level within 0.5 eV of the gap.", "Doping only moves the Fermi level in the static crystal's bands, which is crude at 10²¹ per cm³. Phonon drag and polarons are left out, and whether the crystal can be so doped or so heated isn't calculated.", "The remaining notes are on the crystal's structure and ground state.", "The gap in r²SCAN is typically 20 to 30% too narrow, by our tests."], "caution": "Some of these results are doubtful; see the notes after them.", "values": {"net_doping_per_cm3": [1e+18, 1e+19, 1e+20, 1e+21], "seebeck_coefficient_microvolt_per_K": {"300 K": [-410, -218, -71, null], "600 K": [-500, -304, -128, null], "900 K": [-554, -357, -172, -54]}, "seebeck_coefficient_with_scattering_by_density_of_states_microvolt_per_K": {"300 K": [-360, -175, -45, null], "600 K": [-450, -255, -88, null], "900 K": [-500, -304, -123, 19]}, "seebeck_coefficient_by_axis_microvolt_per_K": {"best conducting": {"300 K": [-410, -219, -72, null], "600 K": [-501, -305, -130, null], "900 K": [-557, -360, -176, -64]}, "second": {"300 K": [-410, -219, -71, null], "600 K": [-500, -304, -129, null], "900 K": [-555, -358, -173, -55]}, "third": {"300 K": [-409, -218, -70, null], "600 K": [-498, -302, -126, null], "900 K": [-549, -352, -166, -35]}}, "conductivity_over_relaxation_time_1e18_per_ohm_m_s": {"300 K": [0.053, 0.53, 5.0, null], "600 K": [0.051, 0.51, 4.9, null], "900 K": [0.048, 0.48, 4.6, 26]}, "conductivity_over_relaxation_time_by_axis_1e18_per_ohm_m_s": {"best conducting": {"300 K": [0.056, 0.56, 5.3, null], "600 K": [0.054, 0.54, 5.2, null], "900 K": [0.051, 0.51, 4.9, 31]}, "second": {"300 K": [0.055, 0.54, 5.2, null], "600 K": [0.053, 0.53, 5.0, null], "900 K": [0.05, 0.5, 4.8, 28]}, "third": {"300 K": [0.048, 0.48, 4.5, null], "600 K": [0.046, 0.46, 4.4, null], "900 K": [0.043, 0.43, 4.0, 20]}}, "fermi_level_above_the_conduction_band_bottom_eV": {"300 K": [-0.06, 0.01, 0.14, null], "600 K": [-0.17, -0.05, 0.13, null], "900 K": [-0.31, -0.12, 0.09, 0.47]}, "conductivity_mass_in_electron_masses": {"300 K": [0.53, 0.53, 0.56, null], "600 K": [0.55, 0.55, 0.58, null], "900 K": [0.59, 0.59, 0.62, 1.1]}, "seebeck_mass_in_electron_masses": {"300 K": [0.52, 0.52, 0.53, null], "600 K": [0.53, 0.53, 0.53, null], "900 K": [0.53, 0.53, 0.54, 0.6]}, "highest_power_factor_over_relaxation_time_1e10_W_per_m_K2_s": {"300 K": 3.0, "600 K": 8.1, "900 K": 14}, "doping_at_that_power_factor_per_cm3": {"300 K": 3e+19, "600 K": 9e+19, "900 K": 1e+20}, "seebeck_coefficient_at_that_power_factor_microvolt_per_K": {"300 K": -137, "600 K": -136, "900 K": -146}, "gap_of_these_bands_eV": 7.4}, "structure": {"cell": {"a": 7.902, "b": 4.974, "c": 7.658, "beta": 94.73}, "sites": [["Ba", "2a", 0, 0, 0], ["Si", "2c", 0, 0, 0.5], ["P", "4i", 0.3658, 0, 0.6909], ["O", "4i", 0.2171, 0, 0.5524], ["O", "4i", 0.3203, 0, 0.8793], ["O", "8j", 0.0233, 0.2478, 0.3348]], "relaxed_in": "r²SCAN", "starting_structure": "a calculated one from the Open Quantum Materials Database"}, "ground_state": {"method": "r²SCAN", "program": "dft", "energy_above_hull_meV_per_atom": 0, "magnetic_order": "none"}, "notes_on_the_results": {"notes": ["The bands are r²SCAN's, corrected by a fit to HSE06's own levels at 58 k-points. Near the edges the fit misses a point that is left out of it by about 1 meV, on average.", "The bands have a gap of 7.40 eV, against a gap of 6.22 eV in r²SCAN with spin–orbit coupling.", "Within 0.3 eV of their bottom, the conduction bands have minima at Γ (one valley).", "A null Seebeck coefficient at one doping is where the Fermi level would lie over 0.5 eV beyond the gap, which wasn't calculated."], "on_the_method": {"known_error": "In our only tests with gaps over 1 eV in r²SCAN, on three oxides and TiCoSb, whose gaps reach 2.2 eV, it fell short of all 14 measured coefficients, typically by a third."}}, "run_times": {"this_property": ["r²SCAN+SOC single point with band energies, 5 runs (12 atoms, 64 k-points): from 8 s (bands at 17 k-points) to 30 s (bands at 170 k-points) on 16 vCPUs (AMD EPYC), summing to 81 s.", "Gaussian-process model of a hybrid's correction to the bands, 3 runs: 1 s each on 4 vCPUs (Intel Xeon), summing to 3 s.", "HSE06+SOC single point with band energies, 2 runs (12 atoms, 36 k-points, light settings): 71 s (bands at 20 k-points) and 78 s (bands at 25 k-points) on 16 vCPUs (AMD EPYC).", "BoltzTraP2, band interpolation and Boltzmann transport (12 atoms, 8 bands, 271 irreducible k-points): 5 s on 4 vCPUs (Intel Xeon).", "BoltzTraP2, band interpolation and search for valleys (12 atoms, 8 bands, 271 irreducible k-points): 3 s on 4 vCPUs (Intel Xeon).", "Together these used 62 vCPU-minutes."]}}